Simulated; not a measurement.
{"formula": "CuSbS2", "space_group": "Pnma", "property": "the optical frequencies, with the atoms that move in each", "method": {"name": "lattice dynamics at Γ, starting from the crystal as relaxed in r²SCAN+D4", "program": "our DFT code", "run_in": "r²SCAN+D4", "as_run": ["Our DFT code calculated the vibrations at Γ from displacements in r²SCAN+D4, for the relaxed crystal."], "in_general": "The harmonic frequencies at the zone centre of the primitive cell are calculated in the ground state's own method and magnetic order, for a metal or an insulator. They leave out the longitudinal shift, anharmonicity and the rest of the zone, so they can't show that a crystal is stable. Against 15 or more crystals' measurements, r²SCAN's and HSE06's highest frequency was typically 2 or 3% off, more if soft. Our DFT code gives the force constants, or VASP the forces on displaced atoms, from which our own scripts take them. The scripts impose the crystal's symmetry and the acoustic sum rule, and find the modes."}, "notes": ["Our DFT code calculated the vibrations at Γ from displacements in r²SCAN+D4, for the relaxed crystal."], "values": {"lowest_optical_vibration_at_Γ_in_cm⁻¹": 34, "highest_vibration_at_Γ_without_the_longitudinal_shift_in_cm⁻¹": 347}, "structure": {"cell": {"a": 6.047, "b": 3.773, "c": 14.423}, "sites": [["Cu", "4c", 0.246, 0.25, 0.1736], ["Sb", "4c", 0.273, 0.25, 0.9359], ["S", "4c", 0.1218, 0.25, 0.3223], ["S", "4c", 0.3779, 0.25, 0.5988]], "relaxed_in": "r²SCAN+D4", "starting_structure": "a measured one from the Crystallography Open Database"}, "notes_on_the_results": {"notes": ["Optical vibrations at Γ in cm⁻¹, each with the element that has the largest share of its kinetic energy: 34 (79% Sb), 37 (78% Sb), 43 (84% Sb), 46 (62% Sb), 51 (49% Cu), 59 (66% Sb), 63 (47% Cu), 65 (73% Cu), 67 (76% Cu), 72 (56% Sb), 72 (74% Cu), 78 (41% Sb), 91 (53% Cu), 105 (60% Sb), 110 (65% Sb), 130 (63% Cu), 134 (68% Cu), 134 (70% Cu), 145 (40% Cu), 145 (77% Cu), 150 (63% Cu), 173 (77% S), 173 (56% S), 175 (91% S), 185 (78% S), 205 (74% S), 211 (88% S), 212 (87% S), 232 (89% S), 243 (80% S), 253 (77% S), 254 (88% S), 257 (80% S), 259 (82% S), 261 (82% S), 283 (86% S), 287 (86% S), 313 (87% S), 317 (88% S), 324 (87% S), 329 (90% S), 332 (87% S), 336 (92% S), 340 (91% S), 347 (88% S). In a polar crystal these are the transverse frequencies.", "Each element's frequency in cm⁻¹, if one of its atoms moved in every primitive cell, all in step, with the other atoms held, as a root mean square over sites and directions: Cu 135, Sb 128 and S 251. That leaves out the forces between an atom and its own copies, the nearest 3.8 Å away, so an atom that moved alone could be far faster. The root mean square of all the frequencies at Γ, with the three acoustic ones as zero, is 200 cm⁻¹."]}, "run_times": {"this_calculation": ["Our DFT code, r²SCAN+D4 finite-difference Γ-point phonons with their ground state, 2 runs (16 atoms): 4.9 min (80 k-points) and 5.1 min (264 k-points) on 16 vCPUs."]}}